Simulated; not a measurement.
{"formula": "FrAl2F7", "space_group": "P2/m", "property": "refractive index and optical absorption", "method": {"name": "r²SCAN by independent particles, moved to HSE06's gap, without excitons, local fields, phonons or spin–orbit coupling", "program": "dft", "known_error": "In our tests on 54 crystals with direct gaps over 1.2 eV, it missed the refractive index measured below the gap by 3% on average, while Abbe numbers were about a quarter too high, and absorption near the edge was often only half the measured."}, "notes": ["The onsets rest on HSE06's gap, which is too narrow in such halides, and leave out excitons, which lower a real edge and so take back part of that error. In our tests on five, that gap lay from 1.5 eV under the measured edge of absorption to 0.3 above it.", "The remaining notes are on the crystal's structure and ground state.", "Nearly all the compounds of Fr from which the hull is built are copies of like elements' compounds, so a missing competing phase is likelier than usual.", "The gap of a halide in r²SCAN is typically 25 to 35% too narrow, by our tests."], "caution": "Some of these results are doubtful; see the notes after them.", "structure": {"cell": {"a": 5.819, "b": 3.673, "c": 7.378, "beta": 104.68}, "sites": [["Fr", "1a", 0, 0, 0], ["Al", "2n", 0.3149, 0.5, 0.5985], ["F", "1f", 0, 0.5, 0.5], ["F", "2m", 0.312, 0, 0.5867], ["F", "2n", 0.299, 0.5, 0.8267], ["F", "2n", 0.3586, 0.5, 0.3553]], "relaxed_in": "r²SCAN", "starting_structure": "a guess, made by putting other elements into another crystal's structure, with its cell estimated from like compounds, by learned potentials and a fit to DFT's volumes"}, "values": {"refractive_index_at_long_wavelengths": 1.43, "electronic_permittivity": 2.03, "refractive_index_at_589_nm": 1.43, "refractive_index_at_589_nm_by_polarisation": {"at 47° from a": 1.42, "at 32° from c": 1.43, "along b": 1.44}, "birefringence_at_long_wavelengths": 0.021, "birefringence_at_589_nm": 0.022, "abbe_number": 110, "onset_of_direct_absorption_at_1_per_μm_eV": 9.14, "onset_above_band_gap_eV": 0.41, "onset_of_direct_absorption_at_10_per_μm_eV": 10.29, "direct_absorption_at_589_nm_per_μm": 0, "efficiency_of_an_ideal_solar_cell_0.5_μm_thick_by_direct_absorption_percent": 0.0}, "ground_state": {"method": "r²SCAN", "program": "dft", "energy_above_hull_meV_per_atom": 39, "magnetic_order": "none"}, "notes_on_the_results": {"notes": ["Every transition is moved up by 1.26 eV, which makes the least direct gap 8.93 eV, as in HSE06. The band gap in HSE06 is 8.72 eV, and without phonons nothing is absorbed between the two.", "The transition across r²SCAN's least direct gap, at Γ, is weak: its Kane energy 2|p|²/m is 0.72 eV, as a mean over polarisations. The first transition at that point whose mean Kane energy is 1 eV or more lies 0.19 eV higher.", "Some polarisation reaches 1 per μm at 8.99 eV, and at 9.60 eV all of them do, a spread of 0.61 eV. The first polarisation lies along a and the last at 28° from c, 78° apart.", "Up to 16 eV, the mean ε₂, smoothed by 0.1 eV, has peaks of 1.9 at 12.6 eV and 2.5 at 15.1 eV.", "Spin–orbit coupling, which is left out, narrows the least direct gap by 0.41 eV, and may move the onsets by as much."]}, "run_times": {"this_property": ["HSE06 single point with band energies (10 atoms, 36 k-points, bands at 4 k-points): 14 s on 16 vCPUs (Intel Xeon).", "r²SCAN single point with independent-particle optics, 2 runs (10 atoms, 100 k-points): 22 s (1 k-point for the optics, 26 empty bands) and 5.5 min (40 empty bands, k·p interpolation between the k-points) on 4 vCPUs (Intel Xeon).", "Together these used 27 vCPU-minutes."]}}